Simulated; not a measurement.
{"formula": "Sc4MnZn3", "space_group": "P4/mmm", "property": "relaxed structure and formation energy", "method": {"name": "r²SCAN", "program": "dft", "known_error": "On magnetic metals in our tests, it missed measured formation enthalpies by 0.08 eV per atom and volumes by 2% on average. Its competing phases and elements may have used any of our builds. Put on one zero, their energies agreed within 0.13 meV per atom in nine of ten, but about one magnetic run in fifty ended in another state."}, "notes": ["A learned potential took the relaxation's first steps, and DFT finished it. No distortion of lower symmetry was looked for, except any that an order of spins or orbitals brings, so the crystal may be unstable against one.", "The hull is built from a list of measured and predicted phases of these elements, in the same method. Most of those were relaxed by a learned potential and then loosely by DFT, which in a few left the potential's cell as it was.", "In our tests the cohesive energies of 22 transition metals missed by 0.4 eV per atom on average, and a compound carries its elements' errors in proportion.", "The states at the Fermi level are averaged over about 0.1 eV.", "A label such as Sc1 counts that element's sites, in the structure's order.", "The formation energy is relative to hcp Sc (ferromagnetic in r²SCAN, unlike the real metal; the moments lower that metal by about 40 meV per Sc atom), antiferromagnetic δ-Mn (lower in r²SCAN than its usual form) and hcp Zn.", "Our list of phases has no other structure of this formula, so none was compared.", "r²SCAN can give a metal moments that are too large, or that the real one lacks, and can choose the wrong order."], "caution": "Some of these results are doubtful; see the notes after them.", "structure": {"cell": {"a": 3.341, "c": 13.42}, "sites": [["Sc", "2g", 0, 0, 0.1268], ["Sc", "2g", 0, 0, 0.3759], ["Mn", "1c", 0.5, 0.5, 0], ["Zn", "1d", 0.5, 0.5, 0.5], ["Zn", "2h", 0.5, 0.5, 0.2511]], "relaxed_in": "r²SCAN", "before_relaxation": {"source": "a calculated one from the Alexandria database", "space_group": "P4/mmm", "cell": {"a": 3.311, "c": 13.517}, "sites": [["Sc", "2g", 0, 0, 0.1187], ["Sc", "2g", 0, 0, 0.3744], ["Mn", "1c", 0.5, 0.5, 0], ["Zn", "1d", 0.5, 0.5, 0.5], ["Zn", "2h", 0.5, 0.5, 0.2477]]}}, "values": {"formation_energy_eV_per_atom": -0.314, "energy_above_hull_meV_per_atom": 22, "cohesive_energy_eV_per_atom": 3.28, "band_gap_eV": 0.0, "states_at_fermi_level_per_eV_per_atom": 0.92, "unenhanced_sommerfeld_coefficient_mJ_per_K2_per_mol_of_atoms": 2.16, "density_g_per_cm3": 4.78, "volume_Å3_per_atom": 18.72, "magnetic_order": "ferromagnetic", "kind_of_order_is_decided_in_this_method": false, "net_moment_μB_per_formula_unit": 2.85, "dimensions_of_bonding": 3, "is_polar": false, "nearest_neighbours_Å": {"Sc–Zn": 2.89, "Sc–Mn": 2.91}, "neighbours": {"Sc1": "4 Zn at 2.89 Å, 4 Mn at 2.91 Å and 6 Sc (5 at 3.34 and 1 at 3.40 Å)", "Sc2": "8 Zn (4 at 2.89 and 4 at 2.90 Å) and 6 Sc (1 at 3.33 and 5 at 3.34 Å)", "Mn": "8 Sc at 2.91 Å, 4 Mn at 3.34 Å and 2 Zn at 3.37 Å", "Zn1": "8 Sc at 2.89 Å [cube]", "Zn2": "8 Sc (4 at 2.89 and 4 at 2.90 Å), 5 Zn at 3.34 Å and 1 Mn at 3.37 Å"}, "lowest_mixture_of_other_formulas": [{"formula": "ScZn", "space_group": "Pm-3m", "share_of_atoms": 0.625, "formation_energy_eV_per_atom": -0.407, "structure_is_from": "the Materials Project"}, {"formula": "ScMn2", "space_group": "Fd-3m", "share_of_atoms": 0.188, "formation_energy_eV_per_atom": -0.138, "structure_is_by_analogy": true}, {"formula": "Sc2Zn", "space_group": "Pnma", "share_of_atoms": 0.188, "formation_energy_eV_per_atom": -0.295, "structure_is_from": "OQMD"}], "energy_above_that_mixture_meV_per_atom": 22}, "notes_on_the_results": {"notes": ["The magnetic order is undecided, since the lowest states are too close to rank with confidence."]}, "run_times": {"relaxation_and_ground_state": ["The learned potential PET-OMat, first guess at the structure, which DFT may not use (8 atoms): 12 s on 4 vCPUs (AMD EPYC).", "r²SCAN single point, 7 runs (spin-polarised): from 12 s (8 atoms, 64 k-points) to 41 s (8 atoms, 576 k-points) on 4 vCPUs (AMD EPYC), summing to 3.0 min.", "r²SCAN single point, 6 runs (spin-polarised): from 16 s (16 atoms, 288 k-points) to 68 s (32 atoms, 144 k-points) on 16 vCPUs (AMD EPYC), summing to 3.1 min.", "r²SCAN relaxation, 2 runs (spin-polarised): 16 s (8 atoms, 256 k-points, 5 steps) and 3.0 min (32 atoms, 99 k-points, 8 steps) on 16 vCPUs (AMD EPYC).", "r²SCAN single point with band energies (8 atoms, 576 k-points, bands at 162 k-points, spin-polarised): 19 s on 16 vCPUs (AMD EPYC).", "Together these used 2.0 vCPU-hours."]}}